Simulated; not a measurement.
{"formula": "Pd(IO3)2", "space_group": "Pbca", "property": "relaxed structure and ground state", "method": {"name": "BEEF-vdW", "program": "VASP 6.6.1", "in_general": "The crystal is relaxed with density functional theory in VASP, a plane-wave PAW code, using BEEF-vdW, a nonlocal van der Waals functional that was trained on molecules, solids and surfaces, with spin. DFT starts from a learned potential's guess (PET-MAD or PET-OMat) where that lies near the starting structure, and from the starting structure too where the guess goes far. A few collinear magnetic orders are tried wherever a moment survives, and the relaxation keeps the starting symmetry unless such an order lowers it. All this is at 0 K, for perfectly ordered crystals, without zero-point energy, spin–orbit coupling or a Hubbard U. VASP gives the energies, forces and stresses, and our own optimiser moves the atoms and the cell, with the stress corrected for the finite cutoff."}, "structure": {"cell": {"a": 6.47, "b": 6.636, "c": 14.837}, "sites": [["Pd", "4a", 0, 0, 0], ["I", "8c", 0.0739, 0.0974, 0.3555], ["O", "8c", 0.0756, 0.6785, 0.6072], ["O", "8c", 0.1973, 0.0241, 0.4633], ["O", "8c", 0.214, 0.7149, 0.2951]], "relaxed_in": "BEEF-vdW", "starting_structure": "a measured one from the Crystallography Open Database", "before_relaxation": {"space_group": "Pbca", "cell": {"a": 5.839, "b": 6.037, "c": 15.071}, "sites": [["Pd", "4a", 0, 0, 0], ["I", "8c", 0.0369, 0.0905, 0.3486], ["O", "8c", 0.1213, 0.6716, 0.6045], ["O", "8c", 0.1838, 0.0044, 0.448], ["O", "8c", 0.2449, 0.7341, 0.2859]]}}, "values": {"volume_Å3_per_atom": 17.69, "density_g_per_cm3": 4.76, "formation_energy_eV_per_atom": -0.269, "band_gap_eV": 1.16, "least_direct_gap_eV": 1.25, "magnetic_order": "none"}, "measured": ["Measured at an unlisted temperature: a = 5.839 Å, b = 6.037 Å and c = 15.071 Å (Sun et al., Inorganic Chemistry, 2010; COD 4316838). The relaxed volume is 19.9% larger. In the measured cell, the relaxed fractional coordinates put every atom within 0.28 Å of its measured place."], "notes_on_the_results": {"notes": ["Relaxed Pd(IO₃)₂: space group Pbca, 36 atoms in the primitive cell, 17.69 Å³ per atom, 4.76 g/cm³", "Neighbours: Pd has 4 O at 2.04 Å [PdO₄ square, angles 86 to 94°]. I has 3 O (1 at 1.81, 1 at 1.85 and 1 at 1.86 Å) [IO₃ trigonal pyramid]. O1 has 1 I at 1.86 Å and 1 Pd at 2.04 Å (I–O–Pd 125°). O2 has 1 I at 1.85 Å and 1 Pd at 2.04 Å (I–O–Pd 132°). O3 has 1 I at 1.81 Å.", "The strongest bonds, judged by their lengths, form layers, and the shortest contact between those is I–O at 3.01 Å.", "Formation energy: −0.269 eV per atom, from fcc Pd (space group Fm-3m, ferromagnetic in BEEF-vdW, unlike the real metal), solid I₂ (space group Cmce) and O₂ molecules.", "Magnetism: no moments survive from a start with parallel spins.", "Band gap (BEEF-vdW): 1.16 eV, indirect, from the zone-boundary point k = (0.5, 0.5, 0.5) to a point near k = (0, 0.2, 0). The least direct gap is 1.25 eV, at a point near k = (0, 0.14, 0). Here k is in the reciprocal axes of the conventional cell."]}, "run_times": {"this_calculation": ["The learned potential PET-MAD, first guess at the structure, which DFT may not use (36 atoms): 17 s on 4 vCPUs (Intel Xeon).", "VASP, BEEF-vdW single point (36 atoms, 12 k-points, spin-polarised, light settings): 4.3 min on 32 vCPUs (AMD EPYC).", "The learned potential PET-OMat, finite-difference Hessian to precondition DFT's relaxation, 3 runs (36 atoms): 11 s each on 4 vCPUs (Intel Xeon), summing to 33 s.", "VASP, BEEF-vdW relaxation, 3 runs (36 atoms): from 7.5 min (8 k-points, 3 steps) to 26 min (12 k-points, 10 steps) on 32 vCPUs (AMD EPYC), summing to 44 min.", "VASP, BEEF-vdW single point with band energies (36 atoms, 18 k-points, bands at 67 k-points): 11 min on 32 vCPUs (Intel Xeon).", "Together these used 32 vCPU-hours."]}}